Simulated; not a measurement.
{"formula": "Sc2TeO6", "space_group": "P4_2/mnm", "property": "point defect", "of": {"defect": "Nd on Sc's site"}, "method": {"name": "r²SCAN supercell at one k-point, searched from several starting structures in PBEsol, corrected for its size, and set against HSE06's band edges, with the 4f electrons of Nd held in the core, as many as Nd³⁺ has", "program": "VASP 6.6.1, with our DFT code for the band edges and the permittivity, and pydefect 0.10.1 for the correction", "known_error": "This sort of defect wasn't checked systematically, but donors' levels deeper than 0.1 eV were 0.4 eV from measured ones on average, and anion vacancies' 0.6 eV; any level at which the 4f shell of Nd gains or loses an electron is missing, and so is any charge that needs one, and localised holes were up to 0.8 eV too deep; formation energies were 0.5 eV off for Schottky and Frenkel pairs, nearly all in halides, and a like calculation of neutral oxygen vacancies was 0.8 eV off."}, "notes": ["Charges from +2 to −2 were calculated, in a supercell of 72 atoms whose images lie 9.5 Å apart. There, at one mean-value k-point, away from Γ, VASP relaxed 19 defect structures with PBEsol, and then, with r²SCAN, the best at each charge that the defect held. A relaxation stops, often at its first step in the second functional, once it is predicted to gain under 4 meV more in the first or 8 meV in the second, and that gain is counted. One that runs out of steps may have up to 50 meV left. The size correction (after Kumagai and Oba) uses a static permittivity of 14.7 to 15.6 by axis.", "The 4f electrons of Nd are held in the core, so any band edge, level or trapping that they would bring is left out.", "The remaining notes are on the crystal's structure and ground state.", "The gap in r²SCAN is typically 20 to 30% too narrow, by our tests."], "caution": "Some of these results are doubtful; see the notes after them.", "structure": {"cell": {"a": 4.739, "c": 9.46}, "sites": [["Sc", "4e", 0, 0, 0.3351], ["Te", "2a", 0, 0, 0], ["O", "4f", 0.2889, 0.2889, 0], ["O", "8j", 0.3117, 0.3117, 0.3463]], "relaxed_in": "r²SCAN", "starting_structure": "a calculated one from the Alexandria database"}, "values": {"host_band_gap_eV": 4.35, "stable_charges": [1, 0, -2], "transition_levels": [{"charges": "+1/0", "above_valence_band_eV": 0.46, "below_conduction_band_eV": 3.89, "kind": "hole localised at the defect"}, {"charges": "0/-2", "above_valence_band_eV": 3.5, "below_conduction_band_eV": 0.84}], "formation_energy_with_fermi_level_at_valence_band_top_eV": {"+1": 1.04, "0": 1.5, "-1": 5.33, "-2": 8.51}, "formation_energy_with_fermi_level_in_mid_gap_eV": 1.5, "growth_for_these_energies": {"favours_the_defect": "most", "chemical_potentials_from_elements_at_0_K_eV": {"Nd": -8.04, "Sc": -7.96}, "in_equilibrium_with": ["solid Nd₂TeO₆ from the Materials Project"]}, "unpaired_electrons_outside_4f_shells": {"+1": 1, "0": 0, "-2": 0}, "capture_of_a_carrier": {"charge_before": -2, "captures": "hole", "zero_phonon_line_eV": 3.17, "relaxation_energy_eV": 0.86, "mean_phonon_energy_meV": 75, "huang_rhys_factor": 11.5, "classical_barrier_to_nonradiative_capture_eV": 1.55, "emission_peak_if_radiative_eV": 2.31, "emission_width_at_300_K_eV": 0.63}}, "ground_state": {"method": "r²SCAN", "program": "our DFT code", "energy_above_hull_meV_per_atom": 11, "magnetic_order": "none"}, "notes_on_the_results": {"notes": ["Aligned by the mean electrostatic potential, HSE06's valence-band top lies 0.79 eV below r²SCAN's, and its conduction-band bottom 0.48 eV above r²SCAN's, whose gap is 3.08 eV with the supercell's settings. These values leave out spin–orbit coupling, which hardly changes the ground state's gap. Unless it is said below, a deep level stays put while those edges move, so its depth changes by that edge's shift.", "At the level (+1/0) the hole is localised on a single O (one with 1 Nd, 1 Sc and 1 Te neighbours). Its energy is taken from the orbital that it empties, in the distorted cell with that orbital filled, since r²SCAN would spread it out, and moves with the valence-band top from r²SCAN to HSE06. The level (0/−2) takes more than one electron at once (negative U), and there the charge −1 lies 0.33 eV higher.", "At a charge of 0, it has 6 O at 2.25 to 2.41 Å, where Sc had 6 O at 2.09 to 2.13 Å, and lies 0.4 Å off the site. At a charge of −2, it has 6 O at 2.23 to 2.41 Å, where Sc had 6 O at 2.09 to 2.13 Å, and lies 0.4 Å off the site. At a charge of +1 the defect has the localised hole. 72% of its orbital is on one O. The O's bond to Te, of 1.90 Å, lengthens by 0.10 Å, its bond to Sc, of 2.08 Å, lengthens by 0.12 Å, and its bond to Nd, of 2.39 Å, lengthens by 0.12 Å.", "At a charge of −2 the defect can capture a hole from the valence-band top, which frees 3.17 eV. The atoms then move, by 1.3 amu^½ Å in mass-weighted distance, and give 0.86 eV to phonons, so the emission peaks at 2.31 eV. Of that relaxation, 0.15 eV is the correction for the cell's size, mostly for the ions' polarisation beyond it. The motion and its forces are only those within the cell. By the forces that set off that motion, the phonons' mean energy is 75 meV, and so the Huang–Rhys factor is 12. That makes the band 0.60 eV wide at half its height in the cold, and 0.63 eV at 300 K. The two states' parabolas cross 1.5 eV up, which is the classical barrier to capture without light. Any error in HSE06's gap passes into these energies. This capture is at the level (−1/−2), 3.17 eV above the valence-band top and 1.17 eV below the conduction-band bottom. That isn't among the levels above, since the state at a charge of −1 misses being stable by 0.33 eV where it comes nearest. In that state, with one unpaired electron and 42% of the atoms' spin on one Te and two O, it has 6 O at 2.24 to 2.41 Å, where Sc had 6 O at 2.09 to 2.13 Å, and lies 0.4 Å off the site. Stiff modes rule the phonons' mean energy, so the Huang–Rhys factor is a lower bound. This isn't the light of a transition within Nd's own d or f shells, which wasn't calculated. The hole is taken from its band's edge, though by this method it first traps itself in this crystal, by 0.31 eV, which would lower the zero-phonon line by as much. In our tests in GaN, this method's emission peaks were 0.15 to 0.9 eV too low.", "By this method a hole also traps itself in the perfect crystal, by 0.31 eV, so no more than the rest of its depth binds it to the defect.", "With the Fermi level at the valence-band top, the formation energy is 2.12 eV at a charge of +2. By these runs that charge is never stable, and in a larger cell the defect may not keep it.", "O₂ is taken as no richer than at 1000 K and 1 bar, and all else is at 0 K. With the Fermi level less than 0.09 eV below the conduction-band bottom its energy is below zero, so it would form until it had pushed the Fermi level back.", "By this method, the last electron at a charge of −2 is bound hardly more deeply, if at all, than one that traps itself in the perfect crystal, which gains 0.73 eV with its self-interaction avoided. So it may belong or pass to the host, and that charge may not be stable. An electron that might trap itself beside it wasn't sought. Only the nearest neighbours are listed, so longer bonds may be left out. HSE06 often makes so wide a gap too narrow, by a few tenths of an eV or, in the widest, by over 2 eV, so levels may lie further from one edge or both than is given, and one just inside the true gap may be missed. The edges' error also passes into the formation energies of charged states, and of those with a shallow or localised carrier.", "The remaining notes are on the crystal's structure and ground state.", "The crystal lies 11 meV per atom above another structure of this formula, one from the Materials Project in space group P321."]}, "run_times": {"this_property": ["Our DFT code, r²SCAN single point (18 atoms, 75 k-points): 12 s on 4 vCPUs (Intel Xeon).", "Our DFT code, HSE06 single point with band energies (18 atoms, 32 k-points, bands at 1 k-point): 21 s on 16 vCPUs (AMD EPYC).", "Our DFT code, r²SCAN single point with band energies (18 atoms, 108 k-points, bands at 4 k-points): 21 s on 4 vCPUs (Intel Xeon).", "Our DFT code, r²SCAN DFPT Γ-point phonons, permittivity and Born charges with their ground state (18 atoms, 75 k-points, further k-points of its own for the field's response): 21 s on 16 vCPUs (AMD EPYC).", "pydefect, finite-size charge corrections, 32 runs: 1 to 4 s each on 4 vCPUs (AMD EPYC), summing to 75 s.", "Its runs, timed or not, include those on the perfect crystal, and any on an element, but not those behind its hull of competing phases."]}}